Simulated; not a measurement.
{"formula": "RuSe2", "space_group": "Pa-3", "property": "relaxed structure and ground state", "method": {"name": "vdW-DF-cx", "program": "VASP 6.6.1", "in_general": "The crystal is relaxed with density functional theory in VASP, a plane-wave PAW code, using vdW-DF-cx, a nonlocal van der Waals functional, with spin. DFT starts from a learned potential's guess (PET-MAD or PET-OMat) where that lies near the starting structure, and from the starting structure too where the guess goes far. A few collinear magnetic orders are tried wherever a moment survives, and the relaxation keeps the starting symmetry unless such an order lowers it. All this is at 0 K, for perfectly ordered crystals, without zero-point energy, spin–orbit coupling or a Hubbard U. VASP gives the energies, forces and stresses, and our own optimiser moves the atoms and the cell, with the stress corrected for the finite cutoff."}, "structure": {"cell": {"a": 5.946}, "sites": [["Ru", "4a", 0, 0, 0], ["Se", "8c", 0.3785, 0.3785, 0.3785]], "relaxed_in": "vdW-DF-cx", "starting_structure": "a measured one from the Crystallography Open Database", "before_relaxation": {"space_group": "Pa-3", "cell": {"a": 5.934}, "sites": [["Ru", "4a", 0, 0, 0], ["Se", "8c", 0.3807, 0.3807, 0.3807]]}}, "values": {"volume_Å3_per_atom": 17.52, "density_g_per_cm3": 8.18, "formation_energy_eV_per_atom": -0.454, "band_gap_eV": 0.17, "least_direct_gap_eV": 0.53, "magnetic_order": "none"}, "measured": ["Measured at an unlisted temperature: a = 5.934 Å (Lutz et al., Acta Crystallographica C, 1990; COD 9014395). The relaxed volume is 0.6% larger. In the measured cell, the relaxed fractional coordinates put every atom within 0.03 Å of its measured place."], "notes_on_the_results": {"notes": ["Relaxed RuSe₂: space group Pa-3, 12 atoms in the primitive cell, 17.52 Å³ per atom, 8.18 g/cm³", "Neighbours: Ru has 6 Se at 2.47 Å [RuSe₆ octahedron, angles 85 to 95°]. Se has 3 Ru at 2.47 Å and 1 Se at 2.50 Å.", "Formation energy: −0.454 eV per atom, from hcp Ru (space group P6_3/mmc) and trigonal Se (space group P3_121).", "Magnetism: no moments survive from a start with parallel spins.", "Band gap (vdW-DF-cx): 0.17 eV, indirect, from a point near k = (0.41, 0, 0) to Γ. The least direct gap is 0.53 eV, at Γ. Here k is in the reciprocal axes of the conventional cell."]}, "run_times": {"this_calculation": ["VASP, vdW-DF-cx single point, 3 runs (12 atoms): from 31 s (5×5×5 k-mesh) to 46 s (128 k-points) on 16 vCPUs, summing to 1.8 min.", "The learned potential PET-OMat, finite-difference Hessian to precondition DFT's relaxation (12 atoms): 8 s on 4 vCPUs (Intel Xeon).", "VASP, vdW-DF-cx relaxation (12 atoms, 54 k-points, 4 steps): 97 s on 16 vCPUs (AMD EPYC).", "VASP, vdW-DF-cx single point with band energies (12 atoms, 108 k-points, bands at 81 k-points): 2.0 min on 16 vCPUs (AMD EPYC).", "Together these used 87 vCPU-minutes."]}}